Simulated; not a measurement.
{"formula": "La3PS2", "space_group": "Immm", "property": "Bader charges", "method": {"name": "r²SCAN+rVV10, with Bader's analysis of the density", "program": "our DFT code", "known_error": "In our tests on over 100 crystals, our DFT code's and VASP's mean charges of an element differed by 0.01 e in the median, and by about 0.3 e at most, in perchlorates, where our DFT code's match a calculation with all the electrons."}, "notes": ["A Bader charge is not an oxidation state: in a salt it's usually smaller, and in an alloy it also counts how the atoms share the space.", "Our own script averages the atoms' charges, and gives any maximum of the density on a bond between two like atoms of a non-metal or metalloid to those atoms.", "Electrons between the atoms, as in an electride, count as an atom's unless the density has a maximum there."], "structure": {"cell": {"a": 4.194, "b": 5.924, "c": 12.578}, "sites": [["La", "2a", 0, 0, 0], ["La", "4i", 0, 0, 0.3362], ["P", "2d", 0.5, 0, 0.5], ["S", "4j", 0.5, 0, 0.1667]], "relaxed_in": "r²SCAN+rVV10", "starting_structure": "a calculated one from the Alexandria database"}, "values": {"mean_charges_e": {"La": 1.63, "P": -1.87, "S": -1.51}, "mean_basin_volumes_Å3": {"La": 22.5, "P": 31.5, "S": 28.7}}, "ground_state": {"method": "r²SCAN+rVV10", "program": "our DFT code", "energy_above_hull_meV_per_atom": 0, "magnetic_order": "none"}, "run_times": {"this_property": ["Our DFT code, r²SCAN+rVV10 single point with Bader charges (6 atoms, 560 k-points): 22 s on 4 vCPUs (AMD EPYC)."]}}